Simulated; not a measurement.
{"formula": "Y2O3", "space_group": "Ia-3", "property": "point defect", "of": {"defect": "B on Y's site", "site": ["Y", "8a", 0, 0, 0]}, "method": {"name": "HSE06 supercell at one k-point, with the atoms relaxed from where r²SCAN left them after a search in PBEsol, and corrected for its size, with r²SCAN's changes of energy in a larger supercell of 160 atoms", "program": "VASP 6.6.1, with our DFT code for the band gap and the permittivities, and pydefect 0.10.1 for the correction", "known_error": "This sort of defect wasn't checked systematically, but donors' levels deeper than 0.1 eV were 0.3 eV from measured ones on average, and anion vacancies' 0.5 eV; it binds localised holes less deeply than our study in r²SCAN, by up to 2 eV in the widest gaps; those tests had no larger supercell and no relaxation in the hybrid. This method failed a later check on impurities of many sorts, though it would have passed without the cases in Ge. It missed 11 of 52 measured levels, and we allowed at most a fifth. With each missed one put at a band edge, it was off by 17% of the gap on average, and a guess of mid-gap by 24%. That leaves out 54 more, which it hadn't settled or hadn't been run for. Of the 33 in hosts other than Ge it missed 2, and was off by 9%, against that guess's 24%."}, "notes": ["An electron that might trap itself beside it wasn't sought. This B has no valence electron left to give once the defect's charge is 0, so at +4 the further holes are on the host's atoms. Only the nearest neighbours are listed, so longer bonds may be left out. An element's sites are numbered in the order in which the structure lists them.", "The remaining notes are on the crystal's structure and ground state.", "The gap in r²SCAN is typically 20 to 30% too narrow, by our tests."], "caution": "Some of these results are doubtful; see the notes after them.", "structure": {"cell": {"a": 10.61}, "sites": [["Y", "8a", 0, 0, 0], ["Y", "24d", 0.2826, 0, 0.25], ["O", "48e", 0.0983, 0.1408, 0.6299]], "relaxed_in": "r²SCAN", "starting_structure": "a measured one from the Crystallography Open Database"}, "values": {"host_band_gap_eV": 5.65, "stable_charges": null, "transition_levels": [{"charges": "+4/+3", "above_valence_band_eV": 0.75, "below_conduction_band_eV": 4.91}, {"charges": "+3/+1", "above_valence_band_eV": null, "below_conduction_band_eV": null}, {"charges": "+1/0", "above_valence_band_eV": 1.01, "below_conduction_band_eV": 4.65}, {"charges": "0/-1", "above_valence_band_eV": null, "below_conduction_band_eV": null}], "capture_of_a_carrier": {"charge_before": 1, "captures": "electron", "zero_phonon_line_eV": 4.65, "relaxation_energy_eV": 1.31, "mean_phonon_energy_meV": 47, "huang_rhys_factor": 27.9, "classical_barrier_to_nonradiative_capture_eV": 2.11, "emission_peak_if_radiative_eV": 3.33, "emission_width_at_300_K_eV": 0.69}}, "ground_state": {"method": "r²SCAN", "program": "our DFT code", "energy_above_hull_meV_per_atom": 0, "magnetic_order": "none"}, "notes_on_the_results": {"notes": ["Charges from +4 to −2 were calculated, in a supercell of 80 atoms whose images lie 10.6 Å apart. There, at one mean-value k-point, away from Γ, VASP relaxed 80 defect structures with PBEsol, and then, with r²SCAN, the best at each charge that the defect held. A relaxation stops, often at its first step in the second functional, once it is predicted to gain under 4 meV more in the first or 8 meV in the second, and that gain is counted. One that runs out of steps may have up to 50 meV left. The size correction (after Kumagai and Oba) uses a static permittivity of 12.8. Each of two sites of Y had its own search through the charges. The numbers here are for the site Y1, on which the defect costs least in r²SCAN, to within 0.1 eV, in mid-gap.", "VASP then relaxed the perfect cell and eight of the defect's structures in HSE06, on the same lattice. The perfect cell's atoms moved by up to 0.01 Å, which gained 0.01 eV, and the defect's structures were given the same moves beforehand. The valence-band top is the perfect cell's highest level, moved by r²SCAN's step from its k-point to the true top, and the gap of 5.7 eV is HSE06's by our DFT code.", "The study in r²SCAN has these doubts. At a charge of −1, but for the move of the conduction-band bottom to HSE06's, electrons are bound hardly more deeply than in the perfect crystal, if at all, and may lie on the host. So that charge isn't counted. By this method a hole also traps itself in the perfect crystal, by 0.51 eV, so no more than the rest of its depth binds it to the defect. Whether a charge more negative than 0 is stable isn't known, since that turns on an energy that this method can't give. The hybrid started only from its structures, so a level beside a charge of −1 isn't settled here either.", "At a charge of +2 it was run only without spin, between two states that have spin. So a lower state there may have been missed, and the level that skips it isn't settled.", "With r²SCAN, VASP also relaxed the states that are stable or nearly so in a larger supercell, of 160 atoms whose images lie 15.0 Å apart, and corrected them likewise. That changed their energies by +0.01 eV at +4, +0.03 eV at +3, −0.04 eV at +2, 0.00 eV at +1, +0.05 eV at 0, +0.07 eV at −1 and +0.06 eV at −2. HSE06 wasn't run in that cell, and its energies at those charges are given the same changes.", "As the Fermi level rises through the gap, the defect's charge seems to go from +4 to +3, then +1, then 0, then −1. (+4/+3) lies 0.75 eV above the valence-band top and 4.91 eV below the conduction-band bottom. (+3/+1) isn't settled, and came out 0.78 eV above the valence-band top and 4.87 eV below the conduction-band bottom. It takes more than one electron at once (negative U), and there the charge +2 lies 0.13 eV higher. (+1/0) lies 1.01 eV above the valence-band top and 4.65 eV below the conduction-band bottom. (0/−1) isn't settled, and came out 5.11 eV above the valence-band top and 0.54 eV below the conduction-band bottom.", "Counting from the valence-band top, the study from r²SCAN's energies, in the same gap, has (+4/+1) unsettled at 0.52 eV; (+1/0) at 1.38 eV; (0/−1) at 5.05 eV; (−1/−2) at 5.65 eV. That study's energy at a charge of +1 isn't plain r²SCAN's, whose self-interaction tends to spread a carrier. The trapped hole's energy is taken from its orbital, as calculated in the same structure without that carrier. Not all of that study's levels are settled.", "At a charge of 0, it has 3 O at 1.39 to 1.42 Å, where Y had 6 O at 2.29 Å (of which 3 O are now 3.44 to 3.64 Å away), and lies 1.2 Å off the site. At a charge of −1, with one unpaired electron and 66% of the atoms' spin on three Y, it has 3 O at 1.38 to 1.42 Å, where Y had 6 O at 2.29 Å (of which 3 O are now 3.37 to 3.66 Å away), and lies 1.3 Å off the site. At a charge of +1, with one unpaired electron and 81% of the atoms' spin on one O, it has 3 O at 1.39 to 1.42 Å, where Y had 6 O at 2.29 Å (of which 3 O are now 3.44 to 3.55 Å away), and lies 1.2 Å off the site. At a charge of +3, with one unpaired electron and 88% of the atoms' spin on two O, it has 3 O at 1.38 to 1.42 Å, where Y had 6 O at 2.29 Å (of which 3 O are now 2.49 to 3.55 Å away), and lies 1.3 Å off the site, and one O atom has moved 1.6 Å towards the defect's site, and two O have formed a bond of 1.34 Å. At a charge of +4, it has 4 O at 1.40 to 2.32 Å, where Y had 6 O at 2.29 Å (of which 2 O are now 3.04 to 3.06 Å away), and lies 1.2 Å off the site, and one O atom has moved 2.0 Å off its site, and two O have formed a bond of 1.44 Å.", "At a charge of −2 it can rearrange, but the best such structure that was found misses being stable by 0.02 eV where it comes nearest: it has 3 O at 1.40 Å, where Y had 6 O at 2.29 Å (of which 3 O are now 3.38 to 3.53 Å away), and lies 1.2 Å off the site.", "The defect's own relaxation in HSE06 gained 0.06 eV at +4, 0.11 eV at +3, 0.04 eV at +2, 0.02 eV at +1, 0.03 eV at 0, 0.04 eV at −1 and 0.03 eV at −2. With self-interaction taken out, the study in r²SCAN traps a hole 1.38 eV from the valence-band top, at a charge of +1. Methods can differ by half an eV or more on such a carrier, even on one structure.", "At a charge of +1 the defect can capture an electron from the conduction-band bottom, which frees 4.65 eV. The atoms then move, by 2.7 amu^½ Å in mass-weighted distance, and give 1.31 eV to phonons, so the emission peaks at 3.33 eV. Of that relaxation, 0.33 eV is the correction for the cell's size, mostly for the ions' polarisation beyond it. The motion and its forces are only those within the cell. By the forces that set off that motion, the phonons' mean energy is 47 meV, and so the Huang–Rhys factor is 28. That makes the band 0.59 eV wide at half its height in the cold, and 0.69 eV at 300 K. The two states' parabolas cross 2.1 eV up, which is the classical barrier to capture without light. Any error in HSE06's gap passes into these energies. Stiff modes rule the phonons' mean energy, so the Huang–Rhys factor is a lower bound. In our one test, HSE06 put the emission of C in GaN 0.6 eV too low.", "The levels on the other site are only for information, and are from r²SCAN's energies in the first supercell, counted from HSE06's valence-band top. On Y2 it costs 0.02 eV less in mid-gap, and has (+4/+3) at 0.68 eV; (+3/+1) unsettled at 0.71 eV; (+1/0) at 1.31 eV; (0/−1) at 4.69 eV; (−1/−2) at 4.97 eV.", "In the study in r²SCAN, the last hole at a charge of +4 is bound hardly more deeply, if at all, than one that traps itself in the perfect crystal, which gains 0.51 eV with its self-interaction avoided. So it may belong or pass to the host, and that charge may not be stable. HSE06 often makes so wide a gap too narrow, by a few tenths of an eV or, in the widest, by over 2 eV, so levels may lie further from one edge or both than is given, and one just inside the true gap may be missed.", "This defect has no settled list of stable charges in HSE06, so the functionals aren't compared on those, or on whether it has donor or acceptor levels. The one level that can be compared is (+1/0): r²SCAN and HSE06 put it 24% and 18% of the way up their gaps, and differ by 6% of the gap. Levels that aren't settled in r²SCAN or HSE06 are left out of this comparison, and the functionals may differ more on those. These results aren't independent: the hybrid starts from r²SCAN's structures and spins and tries no other charge, and r²SCAN takes HSE06's band edges. The defect wasn't calculated in DD-RSH-CAM.", "Across a series of dopants on Y's site in this crystal, r²SCAN, HSE06 and DD-RSH-CAM mostly agree on the trend of the levels that all three give as values. Among 10 dopants, 11 pairs of those levels have the same charges and lie at least 5% of the gap apart in some functional, and all three put 9 of these pairs in the same order. That leaves out any level that one of them doesn't settle, on which they may agree less. On whether a dopant can turn positive, negative, both or neither anywhere in the gap, they agree for 6 of the 8 whose stable charges all three give.", "The remaining notes are on the crystal's structure and ground state.", "Only estimates put some other structures of this formula higher, so one may still be lower. They rest partly on a stored DFT result in ABINIT's r²SCAN, shifted by a fit to the scale of our DFT code's r²SCAN, and partly on structures that a learned potential relaxed, and DFT didn't."]}, "run_times": {"this_property": ["Our DFT code, r²SCAN single point (40 atoms, 3×3×3 k-mesh): 11 s on 4 vCPUs (Intel Xeon 6975P-C).", "Our DFT code, HSE06 single point with band energies (40 atoms, 2×2×2 k-mesh, bands at 2 k-points): 1.7 min on 16 vCPUs (AMD EPYC).", "Our DFT code, r²SCAN single point with band energies (40 atoms, 32 k-points, bands at 4 k-points): 79 s on 4 vCPUs (AMD EPYC 7R43).", "Our DFT code, r²SCAN DFPT Γ-point phonons, permittivity and Born charges with their ground state (40 atoms, 3×3×3 k-mesh, further k-points of its own for the field's response): 6 s on one H100 GPU.", "pydefect, finite-size charge corrections, 117 runs: 1 to 6 s each on 4 vCPUs, summing to 5.1 min.", "Its runs, timed or not, include those on the perfect crystal, and the semilocal search for the defect's structures."]}}